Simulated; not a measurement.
{"material": "amorphous SiO₂/largely crystalline HfO₂ with an oxide layer of 75% Sc and 25% In", "family": "dipole layers between amorphous silica and largely crystalline hafnia", "design": {"dopant": "Sc", "codopant": "In", "share": 25}, "added_cations_1e14_per_cm2": {"In": 1.81, "Sc": 5.44}, "method": "Learned potentials made this structure. NEP89 quenched the two films, and PET-MAD relaxed them, and then, with every mass set to 25 u, melted the middle of the stack at 5000 K, held it at 3200 K for 4.5 ps, cooled it to 1400 K in 9 ps and then to 100 K, and relaxed it. r²SCAN at 500 eV (PAW, Γ point, dipole correction) then relaxed it for up to 12 steps, towards 0.12 eV/Å. Atoms tagged 0 stayed where the potentials put them, and those tagged 2 moved as one body. The undoped stacks' and crystalline oxides' values were calculated beforehand in the DFT code, with the same PAW files. A threshold shift is the vacuum step of a blank, which is the same stack with a layer of HfO₂, less this stack's.", "check_against_measurements": "This method missed its check: for six elements, differences between mean shifts were 0.32 V off, where 0.25 was allowed and predicting no change gives 0.44. That supports a large change's direction, and not its size. The other quantities are unchecked. No measured shift was compared for In. Measured with Sc alone, in other stacks: −0.05 V for a whole film of its oxide, with fixed charge taken out (Adachi et al., ECS Transactions 11(4), 157, 2007).", "limits": "There is no silicon channel, gate metal or fixed charge, and the layer was put at the interface by hand. The potentials have no explicit long-range electrostatics. PET-MAD's energies favour large dipoles more than r²SCAN's do, so it probably exaggerates differences between layers. The slab's free faces can set its gap. The melt's height is fixed by an assumed volume for each oxide, which the added thickness mostly repeats.", "note": "This is one small glass. Its step scatters from glass to glass by 0.6 to 1.2 V, depending on the layer, so only the mean of many is a prediction. A state's shares are as the DFT code divides it among the atoms, and another division would give other shares.", "zero_of_the_shifts": "The blank only adds HfO₂ to HfO₂, which should shift nothing, yet its vacuum step lies 0.26 ± 0.05 V from that of the stack with no layer, for an unknown cause. So the zero of these shifts is unsure by about that much, and those from the blank were mostly more negative than the measured ones. This layer's mean shift is negative from the blank and positive from the stack with no layer, so the calculation doesn't show which way it moves a threshold.", "threshold_shift_of_all_cells_V": {"mean": -0.006, "standard_error": 0.071, "cells": 124, "mean_from_the_stack_with_no_layer": 0.261}, "r2SCAN": {"vacuum_step_hafnia_less_silica_eV": -1.979, "slab_gap_eV": 4.128, "highest_filled_state_shares": {"Si": 0.0, "O": 0.96, "Hf": 0.04, "Sc": 0.0, "In": 0.0}, "lowest_empty_state_shares": {"Si": 0.04, "O": 0.53, "Hf": 0.02, "Sc": 0.11, "In": 0.32}, "threshold_shift_V": -0.326, "largest_force_left_eV_per_angstrom": 0.068, "dopants": {"In": {"effective_coordination_number": 3.74, "oxygen_bond_angstrom": 2.043, "share_of_its_oxygens_on_Si": 0.75, "share_of_its_oxygens_on_Hf": 0.12}, "Sc": {"effective_coordination_number": 4.78, "oxygen_bond_angstrom": 2.07, "share_of_its_oxygens_on_Si": 0.5, "share_of_its_oxygens_on_Hf": 0.58}}, "Si_O_Si_bridges": 40, "oxygens_on_one_Si": 16, "O_O_bonds": 0}, "structure_from_the_learned_potentials": {"cell_angstrom": [10.5, 10.5, 29.0], "elements": "Si O Si Si Si O O Si O O Si O O O O O Si O Si O O O O Si O Si Si O O O O Si O O O Si Si Si O O O Si Si Si Si O Si O O O O O O Si O O Si O O O O O O O O O Si O O Si O O Hf Hf O O O O Hf O Hf O O O O O O O Hf O O O O Hf Hf O O O Hf Hf O O Hf Hf O O O Hf O O O O O O O Hf Hf O Hf O O O O O O O O Hf O Hf O Hf Hf O O Hf O Hf O Hf O Hf Hf O O O O O O O O O Sc O O In O In Sc Sc Sc O Sc Sc", "tags": "00010100000110000111010101100011010000111011011010101100001101001110101121222121112211121121222212212221221122112221221111221112121121122122111111111111111111111111", "positions_angstrom": [[4.517, 4.554, 6.268], [3.075, 4.313, 6.961], [4.161, 9.939, 6.285], [7.956, 7.555, 12.473], [8.043, 7.101, 6.35], [4.223, 0.739, 10.296], [4.951, 3.144, 5.611], [3.866, 0.668, 8.766], [1.1, 3.578, 8.628], [8.564, 9.489, 8.716], [5.426, 1.963, 6.628], [6.61, 8.405, 13.087], [4.591, 9.469, 12.03], [9.339, 2.092, 8.356], [1.422, 2.11, 6.52], [8.844, 5.83, 5.754], [1.598, 0.598, 7.101], [6.596, 10.05, 10.404], [5.376, 0.182, 11.25], [0.059, 10.061, 13.5], [9.036, 8.365, 6.412], [5.655, 3.38, 13.993], [6.899, 2.22, 7.194], [9.856, 3.785, 12.189], [2.257, 0.732, 8.579], [5.974, 5.66, 11.266], [8.21, 9.744, 10.308], [7.51, 6.721, 7.848], [4.508, 1.939, 7.982], [8.569, 0.456, 6.459], [5.74, 4.094, 11.48], [0.542, 5.988, 13.918], [5.689, 4.797, 7.374], [10.394, 8.617, 15.824], [2.621, 10.382, 6.065], [6.006, 6.187, 8.147], [9.541, 4.578, 6.469], [8.461, 1.982, 6.974], [4.879, 6.701, 11.9], [5.888, 6.005, 9.712], [8.862, 7.469, 13.765], [9.264, 9.726, 7.249], [3.721, 9.033, 15.097], [0.723, 8.957, 14.429], [1.624, 3.633, 7.075], [2.126, 9.972, 18.13], [1.355, 1.868, 16.47], [5.227, 0.574, 5.813], [7.377, 6.1, 11.988], [0.638, 4.596, 6.21], [5.848, 1.425, 12.188], [5.017, 7.252, 7.426], [0.414, 0.55, 16.605], [5.018, 8.078, 12.702], [9.304, 4.631, 8.103], [4.519, 5.859, 5.276], [5.155, 7.275, 5.799], [0.322, 10.137, 7.294], [8.957, 0.416, 11.11], [0.418, 2.624, 12.695], [6.736, 7.377, 5.416], [8.552, 3.321, 13.028], [4.384, 8.617, 5.378], [4.37, 9.854, 7.924], [7.051, 5.84, 15.478], [9.736, 3.671, 10.566], [5.191, 2.933, 12.522], [8.979, 3.137, 5.953], [2.216, 9.494, 14.834], [10.008, 3.449, 8.988], [3.612, 2.842, 12.328], [2.122, 2.246, 17.91], [3.692, 2.861, 22.203], [1.818, 6.431, 19.585], [8.936, 1.45, 21.718], [3.695, 1.489, 23.678], [1.945, 3.979, 21.901], [5.476, 10.185, 18.047], [0.194, 2.865, 22.199], [8.743, 10.342, 17.776], [5.448, 1.185, 19.591], [1.773, 4.833, 18.002], [5.441, 1.451, 21.717], [3.69, 6.749, 23.648], [2.411, 2.013, 15.31], [7.144, 8.546, 16.192], [7.196, 10.475, 19.83], [1.948, 9.236, 21.889], [5.562, 6.293, 19.667], [7.138, 2.544, 20.044], [7.193, 4.31, 23.722], [0.168, 5.264, 19.91], [3.69, 4.307, 23.724], [0.196, 8.119, 22.17], [5.441, 5.457, 23.287], [8.941, 3.976, 21.907], [1.911, 5.141, 14.282], [3.699, 9.545, 23.708], [8.946, 0.195, 23.295], [0.226, 9.187, 17.845], [5.441, 3.977, 21.911], [0.195, 4.309, 23.716], [7.196, 8.116, 22.174], [3.806, 3.894, 18.178], [0.192, 6.749, 23.641], [5.438, 6.704, 21.695], [5.398, 2.552, 18.092], [8.984, 6.447, 19.577], [5.45, 9.234, 21.892], [1.945, 6.709, 21.691], [3.731, 5.183, 16.437], [7.61, 3.046, 16.32], [7.19, 1.491, 23.679], [0.197, 9.547, 23.708], [0.195, 1.49, 23.668], [8.929, 0.988, 19.705], [3.697, 8.117, 22.171], [7.19, 6.749, 23.65], [7.234, 3.708, 18.3], [3.61, 7.796, 19.98], [8.963, 4.954, 18.052], [0.315, 2.529, 20.05], [8.937, 6.706, 21.692], [7.2, 9.546, 23.713], [7.259, 5.237, 19.858], [3.723, 5.299, 19.61], [0.202, 7.82, 19.997], [1.944, 5.457, 23.28], [5.564, 7.575, 18.127], [7.19, 2.863, 22.204], [3.629, 2.586, 19.994], [7.204, 9.019, 18.277], [8.943, 5.457, 23.282], [1.556, 7.42, 17.818], [7.251, 7.805, 20.01], [5.448, 0.195, 23.296], [1.949, 1.453, 21.716], [0.06, 3.776, 18.454], [8.945, 9.234, 21.89], [1.948, 0.195, 23.293], [8.251, 0.782, 14.607], [2.022, 1.043, 19.63], [3.854, 9.021, 18.399], [5.667, 5.03, 17.933], [8.966, 7.722, 17.95], [0.144, 2.993, 16.426], [10.355, 5.276, 12.626], [4.234, 7.825, 14.085], [8.449, 8.343, 11.154], [4.754, 10.252, 14.994], [8.955, 2.382, 18.303], [3.773, 0.026, 19.913], [7.358, 3.994, 14.616], [10.354, 5.9, 15.41], [1.05, 7.517, 13.688], [2.212, 3.162, 13.674], [3.787, 8.137, 16.462], [6.727, 9.974, 14.783], [9.465, 1.02, 12.891], [5.342, 6.441, 16.37], [1.924, 5.988, 16.331], [0.17, 10.498, 19.566], [8.698, 7.155, 15.772], [9.009, 1.501, 16.412]]}, "structure_after_r2SCAN": {"cell_angstrom": [10.5, 10.5, 29.0], "elements": "Si O Si Si Si O O Si O O Si O O O O O Si O Si O O O O Si O Si Si O O O O Si O O O Si Si Si O O O Si Si Si Si O Si O O O O O O Si O O Si O O O O O O O O O Si O O Si O O Hf Hf O O O O Hf O Hf O O O O O O O Hf O O O O Hf Hf O O O Hf Hf O O Hf Hf O O O Hf O O O O O O O Hf Hf O Hf O O O O O O O O Hf O Hf O Hf Hf O O Hf O Hf O Hf O Hf Hf O O O O O O O O O Sc O O In O In Sc Sc Sc O Sc Sc", "tags": "00010100000110000111010101100011010000111011011010101100001101001110101121222121112211121121222212212221221122112221221111221112121121122122111111111111111111111111", "positions_angstrom": [[4.517, 4.554, 6.268], [3.075, 4.313, 6.961], [4.161, 9.939, 6.285], [8.056, 7.399, 12.383], [8.043, 7.101, 6.35], [4.255, 0.634, 10.291], [4.951, 3.144, 5.611], [3.866, 0.668, 8.766], [1.1, 3.578, 8.628], [8.564, 9.489, 8.716], [5.426, 1.963, 6.628], [6.688, 8.216, 12.983], [4.616, 9.209, 11.915], [9.339, 2.092, 8.356], [1.422, 2.11, 6.52], [8.844, 5.83, 5.754], [1.598, 0.598, 7.101], [6.618, 9.885, 10.387], [5.384, -0.011, 11.22], [0.264, 9.936, 13.419], [9.036, 8.365, 6.412], [5.78, 3.213, 13.917], [6.899, 2.22, 7.194], [9.967, 3.65, 12.164], [2.257, 0.732, 8.579], [6.106, 5.455, 11.216], [8.233, 9.639, 10.302], [7.51, 6.721, 7.848], [4.508, 1.939, 7.982], [8.569, 0.456, 6.459], [5.969, 3.867, 11.385], [0.725, 5.843, 13.832], [5.689, 4.797, 7.374], [10.548, 8.451, 15.718], [2.621, 10.382, 6.065], [6.006, 6.187, 8.147], [9.541, 4.578, 6.469], [8.461, 1.982, 6.974], [4.988, 6.404, 11.948], [5.919, 5.934, 9.705], [8.959, 7.342, 13.68], [9.264, 9.726, 7.249], [3.886, 8.85, 15.03], [0.889, 8.803, 14.338], [1.624, 3.633, 7.075], [2.34, 9.728, 18.046], [1.571, 1.673, 16.356], [5.227, 0.574, 5.813], [7.519, 5.933, 11.893], [0.638, 4.596, 6.21], [5.89, 1.193, 12.198], [5.017, 7.252, 7.426], [0.631, 0.359, 16.532], [5.098, 7.85, 12.628], [9.304, 4.631, 8.103], [4.519, 5.859, 5.276], [5.155, 7.275, 5.799], [0.322, 10.137, 7.294], [8.974, 0.303, 11.116], [0.562, 2.492, 12.588], [6.736, 7.377, 5.416], [8.704, 3.133, 13.031], [4.384, 8.617, 5.378], [4.37, 9.854, 7.924], [7.247, 5.642, 15.408], [9.738, 3.608, 10.563], [5.332, 2.754, 12.443], [8.979, 3.137, 5.953], [2.376, 9.3, 14.803], [10.008, 3.449, 8.988], [3.759, 2.775, 12.182], [2.362, 2.009, 17.789], [3.918, 2.562, 22.105], [2.036, 6.177, 19.48], [9.162, 1.151, 21.62], [3.92, 1.19, 23.579], [2.171, 3.68, 21.803], [5.691, 9.965, 17.959], [0.42, 2.565, 22.1], [8.936, 10.126, 17.671], [5.658, 0.94, 19.49], [1.989, 4.591, 17.909], [5.667, 1.151, 21.619], [3.916, 6.449, 23.55], [2.592, 1.834, 15.163], [7.3, 8.332, 16.103], [7.411, 10.205, 19.749], [2.174, 8.936, 21.791], [5.782, 6.032, 19.567], [7.365, 2.269, 19.944], [7.419, 4.01, 23.624], [0.389, 5.004, 19.82], [3.915, 4.007, 23.625], [0.422, 7.82, 22.071], [5.667, 5.158, 23.189], [9.167, 3.677, 21.808], [2.098, 4.995, 14.171], [3.925, 9.246, 23.609], [9.172, -0.105, 23.197], [0.44, 8.971, 17.729], [5.667, 3.678, 21.813], [0.421, 4.01, 23.618], [7.422, 7.816, 22.075], [4.026, 3.665, 18.059], [0.418, 6.45, 23.543], [5.664, 6.405, 21.597], [5.613, 2.323, 18.003], [9.203, 6.199, 19.473], [5.676, 8.934, 21.794], [2.171, 6.409, 21.593], [3.934, 5.003, 16.351], [7.812, 2.824, 16.247], [7.416, 1.192, 23.58], [0.423, 9.247, 23.609], [0.421, 1.191, 23.57], [9.129, 0.738, 19.597], [3.923, 7.817, 22.073], [7.416, 6.45, 23.552], [7.447, 3.472, 18.211], [3.818, 7.524, 19.886], [9.184, 4.726, 17.96], [0.554, 2.265, 19.949], [9.163, 6.406, 21.594], [7.426, 9.246, 23.614], [7.477, 4.97, 19.768], [3.944, 5.036, 19.51], [0.424, 7.546, 19.907], [2.17, 5.158, 23.182], [5.769, 7.351, 18.056], [7.416, 2.563, 22.106], [3.848, 2.319, 19.892], [7.416, 8.783, 18.19], [9.168, 5.157, 23.184], [1.745, 7.177, 17.706], [7.474, 7.532, 19.911], [5.674, -0.105, 23.198], [2.175, 1.153, 21.618], [0.273, 3.538, 18.373], [9.171, 8.935, 21.792], [2.174, -0.104, 23.195], [8.424, 0.572, 14.543], [2.234, 0.794, 19.519], [4.075, 8.793, 18.337], [5.884, 4.802, 17.826], [9.173, 7.503, 17.852], [0.36, 2.8, 16.323], [10.476, 5.134, 12.584], [4.338, 7.623, 14.026], [8.535, 8.218, 11.082], [4.921, 10.06, 14.878], [9.178, 2.158, 18.214], [3.988, -0.229, 19.831], [7.494, 3.795, 14.567], [10.548, 5.746, 15.323], [1.181, 7.375, 13.567], [2.365, 3.014, 13.547], [4.009, 7.972, 16.398], [6.894, 9.766, 14.689], [9.617, 0.872, 12.842], [5.543, 6.262, 16.281], [2.102, 5.752, 16.242], [0.37, 10.248, 19.452], [8.874, 6.977, 15.672], [9.219, 1.287, 16.323]]}, "run_times": ["melt and quench of 2 cells with the learned potential PET-MAD, 64 runs (164 atoms): 2,433 to 5,319 s each on 4 vCPUs (AMD EPYC, Intel Xeon).", "r²SCAN relaxation, 126 runs (164 atoms): 102 to 1,076 s each on 16 vCPUs (AMD EPYC, Intel Xeon).", "HSE06 single point, 4 runs (164 atoms): 652 to 1,494 s each on 16 vCPUs (AMD EPYC, Intel Xeon)."]}